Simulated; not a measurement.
{"property": "core-level binding energies and their shifts (XPS)", "surface": "bare hexagonal La₂O₃(0001)", "species": "Hhfac (hexafluoroacetylacetone (enol)), adsorbed whole. 2 of its O are each bonded to 1 La of the surface; 1 of its C is bonded to 1 O of the surface; 1 of its C is bonded to 1 La of the surface; 1 of its F is bonded to 1 La of the surface. Within the adsorbate 1 O–H bond opened and 1 O–H bond formed.", "structure_from": "r²SCAN+rVV10 in our DFT code relaxed it, after a search with a learned potential. It's the lowest structure found in which the adsorbate stays whole, and its reactions, which may lead lower, weren't searched for. In that functional it lies at -2.39 eV from the clean slab and the free adsorbate.", "series": ["Core levels after adsorption of Hhfac on bare oxides, changing the oxide"], "slab": "The slab was cut from the bulk crystal, with 2 layers of five planes, of which the lowest is held. Its back is bare and relaxed. Here its cell has 56 O, 36 La, 5 C, 6 F and 2 H in all, on 1.20 nm², which makes 0.83 of the added species per nm².", "definition": "A binding energy is the energy that takes one electron out of that atom's core shell, with the other electrons relaxed and the nuclei held, as in the main line of an X-ray photoelectron spectrum (XPS). It counts from the clean face's vacuum level, with the substrate's own lines held where they are on the clean face, as spectra are aligned in practice. A measured spectrum counts from the sample's Fermi level, and so lies several eV lower, so it's the distances between the lines here, the substrate's included, that compare with one. A shift is this line less the other, so that a positive one is a higher binding energy. Its initial-state part is the change in the depth of the shell's Kohn–Sham level without a hole, and its final-state part is the rest, which is negative where the hole is better screened. Satellites, multiplets and vibrations are left out.", "method": "Plane-wave PAW DFT in VASP 6.6.1, in r²SCAN, HSE06 and PBEsol, all on that one structure, with a cutoff of 450 eV, real-space projectors, Gaussian smearing of 0.05 eV, the Γ point, and the Coulomb kernel cut off across the vacuum. The PAW files are O, La, C, F and H. Each energy is the difference of two self-consistent total energies, with and without the hole (ΔSCF). The hole is spherical and has no spin, and the rest of the core is frozen. The runs have no spin. The electron leaves the slab. Our own classical correction turns the thin slab, with a hole in every cell, into a thick solid with one hole. It treats the hole as a charge in a layered dielectric (after Komsa and Pasquarello, Phys. Rev. Lett. 110, 095505, 2013), whose permittivity is the slab's own answer to a field in r²SCAN. With a hole the bands' fillings are held, with few or no empty bands, so VASP's warnings of too few bands and of their order are expected. The energy is minimised until a step gains under 3 meV, or for at most 16 steps (twice, if those still gain over 30), in PBEsol from the ground state's orbitals, and then in each other functional from the last one's. That aims at the state which grows out of the ground state, though where the hole pulls an empty level down, electrons can drift into it. Charges are Bader's, from critic2, and count the hole's own. They're only a rough guide to a shift, since a hole makes its atom's basin swell, and the border between two atoms of one element moves easily. So a species' gain of Bader electrons overstates what the hole draws from the slab, most of all where its atom is bonded to the surface. A bond here is a distance within about 0.4 Å of the sum of two covalent radii.", "scale": "The calculation gives only differences, so each functional is made to match one measured line of each element, which no shift depends on: F 1s at 694.31 eV in HF gas (as given by Beach, 1985); O 1s at 539.9 eV in H2O gas (as given by Ozaki et al., 2016); C 1s at 290.84 eV in CH4 gas (as given by Wang and Chong, 2025).", "known_errors": "Our lab check was on OH, water and small molecules on oxides, half of them on TiO₂. r²SCAN missed 14 measured shifts between two lines of one element in one sample by 0.30 eV on average, or 11% of their mean size (HSE06 by 0.31 eV and PBEsol by 0.29 eV), and by 1.1 at most, and had the right sign in 14 of the 14 of 0.2 eV or more. It missed 4 distances between lines of unlike elements by 0.34 eV on average, or 0.16% (HSE06 by 0.26 eV and PBEsol by 0.53 eV), and by 0.5 at most. That met our own marks. It had no case like this one, with such a species on this sort of substrate, so these values' errors may be larger. On the molecules by which we chose the PAW files, r²SCAN's shifts differed on average from those of all-electron PySCF, whose whole core relaxes, by 0.03 eV for F (3%; 8 molecules; 0.01 eV in the final-state part alone), 0.03 eV for O (2%; 8 molecules; 0.05 eV in the final-state part alone) and 0.05 eV for C (1%; 10 molecules; 0.03 eV in the final-state part alone). In tests on a few insulators and semiconductors, a line moved by 0.03 eV on average and 0.16 at most with the holes twice as far apart, at the same coverage (21 holes, in PBEsol); by 0.03 eV on average and 0.10 at most with a thicker slab (9 holes, in PBEsol); by 0.01 eV on average and 0.08 at most with a finer k-mesh (15 holes, in PBEsol); by 0.03 eV on average and 0.13 at most with a cutoff of 600 eV and exact projectors (9 holes, in r²SCAN). Between our thin slabs of one compound, the distance of the substrate's own lines from each other varies by up to about 0.4 eV (0.7 in SrTiO₃). No shift of a surface species from a free molecule was checked against measurements, and such a one also has the error of the face's vacuum level. The lines are for this coverage, and include the field of the species in the other cells. In three PBEsol tests outside metals, a quarter of the coverage moved a line by 0.14 to 0.37 eV, or 14 to 27% of the species' change to the vacuum level. A line also depends on its structure: bonds 0.02 Å shorter moved one molecule's Hf 4f by 0.22 eV.", "not_calculated": "La's line, which charge transfer splits in two.", "substrate": {"about": "Its own lines are of a hole on one atom near the clean slab's middle, which is only 5 Å under its outermost atoms, moved by their initial-state shifts to the mean of that element's atoms there.", "doubt": "The energy of the hole in O was slow to settle, so such a line, and the shifts from it, are less sure.", "binding_energy_eV": {"O 1s": {"r²SCAN": 533.14, "HSE06": 533.09, "PBEsol": 533.43}}, "electronic_permittivity_in_the_slab's_middle_in_r²SCAN": 4.4, "change_of_the_vacuum_level_from_the_clean_face's_in_r²SCAN_eV": 0.69}, "lines": [{"line": "F 1s", "atom": "F1", "which_is": "F in Hhfac, bonded to C, and to La of the surface", "atoms_like_it_with_itself": 1, "bond_lengths_ang": {"C": [1.36], "surface La": [2.9]}, "height_over_the_clean_face's_outermost_heavy_atom_ang": 2.0, "doubt": "Its energy was slow to settle, as La₂O₃'s is without a hole too, and so is a little less sure.", "binding_energy_eV": {"r²SCAN": 692.81, "HSE06": 692.85, "PBEsol": 692.72}, "shifts": [{"from": "free Hhfac's F bonded to C (the one at 694.43 eV in r²SCAN, 1.34 Å from its heavy neighbour)", "eV": {"r²SCAN": -1.61, "HSE06": -1.64, "PBEsol": -1.66}, "initial-state_part_in_r²SCAN_eV": -0.35, "final-state_part_in_r²SCAN_eV": -1.26}], "in_r²SCAN": {"bader_charge_without_and_with_the_hole_e": [-0.68, 0.04], "species'_gain_of_bader_electrons_with_the_hole": 0.11, "correction_for_the_hole's_images_already_included_eV": 3.19}}, {"line": "O 1s", "atom": "O2", "which_is": "O in Hhfac, bonded to C, and to La of the surface", "atoms_like_it_with_itself": 1, "bond_lengths_ang": {"C": [1.29], "surface La": [2.55]}, "hydrogen_bonds": ["accepted from O, 1.66 Å from the H"], "height_over_the_clean_face's_outermost_heavy_atom_ang": 1.8, "doubt": "Its energy was slow to settle, as La₂O₃'s is without a hole too, and so is a little less sure.", "binding_energy_eV": {"r²SCAN": 535.93, "HSE06": 535.89, "PBEsol": 535.99}, "shifts": [{"from": "the substrate's own line", "eV": {"r²SCAN": 2.79, "HSE06": 2.8, "PBEsol": 2.57}, "initial-state_part_in_r²SCAN_eV": 1.57, "final-state_part_in_r²SCAN_eV": 1.22}, {"from": "free Hhfac's O bonded to C", "eV": {"r²SCAN": -2.98, "HSE06": -3.02, "PBEsol": -2.95}, "initial-state_part_in_r²SCAN_eV": -1.78, "final-state_part_in_r²SCAN_eV": -1.2}], "in_r²SCAN": {"bader_charge_without_and_with_the_hole_e": [-1.25, -0.73], "species'_gain_of_bader_electrons_with_the_hole": 0.21, "correction_for_the_hole's_images_already_included_eV": 3.12}}, {"line": "C 1s", "atom": "C3", "which_is": "C in Hhfac, bonded to O and 2 C, and to O of the surface", "atoms_like_it_with_itself": 1, "bond_lengths_ang": {"O": [1.42], "C": [1.51, 1.54], "surface O": [1.4]}, "height_over_the_clean_face's_outermost_heavy_atom_ang": 1.7, "doubt": "Its energy was slow to settle, as La₂O₃'s is without a hole too, and so is a little less sure.", "binding_energy_eV": {"r²SCAN": 293.1, "HSE06": 293.29, "PBEsol": 293.03}, "shifts": [{"from": "free Hhfac's C bonded to O and 2 C (the one at 294.33 eV in r²SCAN, 1.31, 1.36 and 1.52 Å from its heavy neighbours)", "eV": {"r²SCAN": -1.23, "HSE06": -1.19, "PBEsol": -1.24}, "initial-state_part_in_r²SCAN_eV": -0.28, "final-state_part_in_r²SCAN_eV": -0.95}], "in_r²SCAN": {"bader_charge_without_and_with_the_hole_e": [1.14, -0.01], "species'_gain_of_bader_electrons_with_the_hole": 0.65, "correction_for_the_hole's_images_already_included_eV": 3.14}}, {"line": "O 1s", "atom": "O4", "which_is": "O in Hhfac, bonded to H and C, and to La of the surface", "atoms_like_it_with_itself": 1, "bond_lengths_ang": {"H": [1.0], "C": [1.42], "surface La": [2.64]}, "hydrogen_bonds": ["donated to O, 1.66 Å from the H"], "height_over_the_clean_face's_outermost_heavy_atom_ang": 1.8, "doubt": "Its energy was slow to settle, as La₂O₃'s is without a hole too, and so is a little less sure.", "binding_energy_eV": {"r²SCAN": 537.33, "HSE06": 537.39, "PBEsol": 537.32}, "shifts": [{"from": "the substrate's own line", "eV": {"r²SCAN": 4.19, "HSE06": 4.3, "PBEsol": 3.89}, "initial-state_part_in_r²SCAN_eV": 2.42, "final-state_part_in_r²SCAN_eV": 1.77}, {"from": "free Hhfac's O bonded to H and C", "eV": {"r²SCAN": -3.1, "HSE06": -3.03, "PBEsol": -3.08}, "initial-state_part_in_r²SCAN_eV": -1.94, "final-state_part_in_r²SCAN_eV": -1.16}], "in_r²SCAN": {"bader_charge_without_and_with_the_hole_e": [-1.24, -0.76], "species'_gain_of_bader_electrons_with_the_hole": 0.24, "correction_for_the_hole's_images_already_included_eV": 3.12}}, {"line": "C 1s", "atom": "C5", "which_is": "C in Hhfac, bonded to H and 2 C, and to La of the surface", "atoms_like_it_with_itself": 1, "bond_lengths_ang": {"H": [1.08], "C": [1.36, 1.51], "surface La": [2.94]}, "height_over_the_clean_face's_outermost_heavy_atom_ang": 2.1, "doubt": "Its energy was slow to settle, as La₂O₃'s is without a hole too, and so is a little less sure.", "binding_energy_eV": {"r²SCAN": 288.93, "HSE06": 289.02, "PBEsol": 289.0}, "shifts": [{"from": "free Hhfac's C bonded to H and 2 C", "eV": {"r²SCAN": -2.86, "HSE06": -2.81, "PBEsol": -2.81}, "initial-state_part_in_r²SCAN_eV": -1.42, "final-state_part_in_r²SCAN_eV": -1.44}], "in_r²SCAN": {"bader_charge_without_and_with_the_hole_e": [-0.02, -1.23], "species'_gain_of_bader_electrons_with_the_hole": 0.22, "correction_for_the_hole's_images_already_included_eV": 3.16}}, {"line": "F 1s", "atom": "F6", "which_is": "F in Hhfac, bonded to C", "atoms_like_it_with_itself": 5, "bond_lengths_ang": {"C": [1.36]}, "height_over_the_clean_face's_outermost_heavy_atom_ang": 2.4, "doubt": "Its energy was slow to settle, as La₂O₃'s is without a hole too, and so is a little less sure.", "binding_energy_eV": {"r²SCAN": 692.7, "HSE06": 692.75, "PBEsol": 692.62}, "shifts": [{"from": "free Hhfac's F bonded to C (the mean of 5 such atoms, at 694.50 eV in r²SCAN, which lie from 694.41 to 694.63)", "eV": {"r²SCAN": -1.8, "HSE06": -1.79, "PBEsol": -1.84}, "initial-state_part_in_r²SCAN_eV": -0.66, "final-state_part_in_r²SCAN_eV": -1.14}], "in_r²SCAN": {"bader_charge_without_and_with_the_hole_e": [-0.67, 0.06], "species'_gain_of_bader_electrons_with_the_hole": 0.12, "range_of_the_like_atoms'_initial-state_shifts_from_this_one_eV": [-0.08, 0.21], "correction_for_the_hole's_images_already_included_eV": 3.26}}, {"line": "C 1s", "atom": "C7", "which_is": "C in Hhfac, bonded to O and 2 C", "atoms_like_it_with_itself": 1, "bond_lengths_ang": {"O": [1.29], "C": [1.36, 1.53]}, "height_over_the_clean_face's_outermost_heavy_atom_ang": 2.1, "doubt": "Its energy was slow to settle, as La₂O₃'s is without a hole too, and so is a little less sure.", "binding_energy_eV": {"r²SCAN": 291.58, "HSE06": 291.8, "PBEsol": 291.52}, "shifts": [{"from": "free Hhfac's C bonded to O and 2 C (the one at 294.47 eV in r²SCAN, 1.23, 1.43 and 1.54 Å from its heavy neighbours)", "eV": {"r²SCAN": -2.89, "HSE06": -2.93, "PBEsol": -2.84}, "initial-state_part_in_r²SCAN_eV": -1.55, "final-state_part_in_r²SCAN_eV": -1.34}], "in_r²SCAN": {"bader_charge_without_and_with_the_hole_e": [0.68, -0.4], "species'_gain_of_bader_electrons_with_the_hole": 0.22, "correction_for_the_hole's_images_already_included_eV": 3.16}}, {"line": "C 1s", "atom": "C8", "which_is": "C in Hhfac, bonded to 3 F and C", "atoms_like_it_with_itself": 2, "bond_lengths_ang": {"F": [1.33, 1.35, 1.36], "C": [1.54]}, "height_over_the_clean_face's_outermost_heavy_atom_ang": 2.6, "doubt": "Its energy was slow to settle, as La₂O₃'s is without a hole too, and so is a little less sure.", "binding_energy_eV": {"r²SCAN": 296.73, "HSE06": 297.02, "PBEsol": 296.54}, "shifts": [{"from": "free Hhfac's C bonded to 3 F and C (the one at 299.11 eV in r²SCAN, 1.34, 1.34, 1.34 and 1.52 Å from its heavy neighbours)", "eV": {"HSE06": -2.35, "PBEsol": -2.35}, "initial-state_part_in_r²SCAN_eV": -1.19, "final-state_part_in_r²SCAN_eV": -1.19}], "in_r²SCAN": {"bader_charge_without_and_with_the_hole_e": [1.81, 0.89], "species'_gain_of_bader_electrons_with_the_hole": 0.19, "range_of_the_like_atoms'_initial-state_shifts_from_this_one_eV": [0.0, 0.3], "correction_for_the_hole's_images_already_included_eV": 3.26}}, {"line": "O 1s", "atom": "O9", "which_is": "surface O bonded to 3 La, and to C of the species", "atoms_like_it_with_itself": 1, "bond_lengths_ang": {"La": [2.56, 2.56, 2.62], "species C": [1.4]}, "height_over_the_clean_face's_outermost_heavy_atom_ang": 0.4, "doubt": "Its energy was slow to settle, as La₂O₃'s is without a hole too, and so is a little less sure.", "binding_energy_eV": {"r²SCAN": 535.69, "HSE06": 535.75, "PBEsol": 535.8}, "shifts": [{"from": "the substrate's own line", "eV": {"r²SCAN": 2.56, "HSE06": 2.66, "PBEsol": 2.37}, "initial-state_part_in_r²SCAN_eV": 1.63, "final-state_part_in_r²SCAN_eV": 0.93}], "in_r²SCAN": {"bader_charge_without_and_with_the_hole_e": [-1.28, -0.76], "correction_for_the_hole's_images_already_included_eV": 2.98}}, {"line": "O 1s", "atom": "O10", "which_is": "surface O bonded to 4 La", "atoms_like_it_with_itself": 1, "bond_lengths_ang": {"La": [2.31, 2.32, 2.36, 2.85]}, "height_over_the_clean_face's_outermost_heavy_atom_ang": -0.7, "doubt": "Its energy was slow to settle, as La₂O₃'s is without a hole too, and so is a little less sure.", "binding_energy_eV": {"r²SCAN": 533.05, "HSE06": 533.02, "PBEsol": 533.33}, "shifts": [{"from": "the substrate's own line", "eV": {"r²SCAN": -0.09, "HSE06": -0.07, "PBEsol": -0.1}, "initial-state_part_in_r²SCAN_eV": -0.22, "final-state_part_in_r²SCAN_eV": 0.13}], "in_r²SCAN": {"bader_charge_without_and_with_the_hole_e": [-1.35, -0.84], "correction_for_the_hole's_images_already_included_eV": 2.81}}], "agreement_of_the_functionals": {"shifts_whose_sign_they_agree_on": 11, "shifts_whose_sign_they_disagree_on": 0, "other_shifts_within_0.1_eV_of_zero_in_one_or_more": 1, "their_mean_span": "0.12 eV, or 5% of the shifts' mean size"}, "clean_face's_top_atoms'_binding_energies_in_r²SCAN_eV": ["O bonded to 3 La, 0.0 Å deep: 533.11", "O bonded to 6 La, 2.1 Å deep: 532.89"], "structure": {"about": "In Å, with z along the outward normal. The atoms with lines are numbered, and the rest of the species and the slab's nearest atoms follow.", "cell_ang": [[11.786, 0.0, 0.0], [-5.893, 10.207, 0.0], [0.0, 0.0, 25.0]], "atoms": ["F1 0.00 0.00 0.00", "O2 2.39 1.13 -0.15", "C3 2.68 4.05 -0.25", "O4 3.85 3.27 -0.11", "C5 1.43 3.29 0.12", "F6 1.88 6.17 0.50", "C7 1.41 1.93 0.13", "C8 2.89 5.27 0.69", "O9 2.62 4.57 -1.55", "O10 0.67 1.19 -2.61", "C 0.11 1.24 0.54", "F -0.98 1.92 0.13", "F 0.01 1.09 1.86", "F 2.92 4.95 1.97", "F 4.03 5.91 0.37", "H 0.56 3.85 0.43", "H 3.56 2.31 -0.06", "La 0.60 3.50 -2.69", "La -1.32 0.01 -2.58", "La 2.73 0.05 -2.43", "La 2.68 6.94 -2.51", "O 4.73 1.17 -2.07", "La 4.74 3.43 -2.58", "La 0.71 1.20 -5.46", "O -1.42 2.50 -4.09", "O 0.69 -1.32 -4.09", "O 2.85 2.56 -4.04", "O -1.25 4.63 -1.94", "O -1.27 -2.19 -1.90", "O -3.23 1.18 -1.99", "O 0.84 5.68 -3.96", "O 4.50 5.72 -3.97", "O 0.71 8.01 -1.94"]}, "run_times": ["the ground state of a slab in VASP, in PBEsol and then r²SCAN and then HSE06, with its answer to a field (105 atoms): 4,820 s on 16 vCPUs (AMD EPYC).", "a core hole of a slab in VASP, in PBEsol and then r²SCAN and then HSE06, 10 runs (105 atoms): 1,918 to 4,507 s each on 16 vCPUs (AMD EPYC, Intel Xeon)."]}